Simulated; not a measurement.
{"formula": "Ba2GaNbO6", "space_group": "Fm-3m", "property": "point defect", "of": {"defect": "Ba vacancy"}, "method": {"name": "r²SCAN supercell at one k-point, searched from several starting structures in PBEsol, corrected for its size, and set against HSE06's band edges", "program": "VASP 6.6.1, with our DFT code for the band edges and the permittivity, and pydefect 0.10.1 for the correction", "known_error": "This sort of defect wasn't checked systematically, but donors' levels deeper than 0.1 eV were 0.4 eV from measured ones on average, and anion vacancies' 0.6 eV, and localised holes were up to 0.8 eV too deep; formation energies were 0.5 eV off for Schottky and Frenkel pairs, nearly all in halides, and a like calculation of neutral oxygen vacancies was 0.8 eV off."}, "notes": ["At a charge of 0 or above, the vacancy's holes can bond the anions around it in many ways. So further starting structures brought those anions together, or moved one towards the empty site. The most promising new structures, if any, were also relaxed in r²SCAN, and count where it finds them clearly lower. A still lower one isn't ruled out.", "Only the nearest neighbours are listed, so longer bonds may be left out. In such a compound of Nb, HSE06's gap may be too wide as well as too narrow, and the levels' depths err with it. The edges' error also passes into the formation energies of charged states, and of those with a shallow or localised carrier.", "The remaining notes are on the crystal's structure and ground state.", "In a wide-gap oxide of Ti, V, Nb, Ta, Mo or W, the gap in r²SCAN is typically 0 to 15% below the measured edge of absorption, by our tests."], "caution": "Some of these results are doubtful; see the notes after them.", "structure": {"cell": {"a": 8.064}, "sites": [["Ba", "8c", 0.25, 0.25, 0.25], ["Ga", "4a", 0, 0, 0], ["Nb", "4b", 0.5, 0.5, 0.5], ["O", "24e", 0.2516, 0, 0]], "relaxed_in": "r²SCAN", "starting_structure": "a calculated one from the Alexandria database"}, "values": {"host_band_gap_eV": 4.81, "stable_charges": null, "transition_levels": [{"charges": "+2/+1", "above_valence_band_eV": null, "below_conduction_band_eV": null}, {"charges": "+1/-1", "above_valence_band_eV": null, "below_conduction_band_eV": null}, {"charges": "-1/-2", "above_valence_band_eV": 0.79, "below_conduction_band_eV": 4.02, "kind": "hole localised at the defect"}], "formation_energy_with_fermi_level_at_valence_band_top_eV": {"+2": 3.7, "+1": null, "0": 4.9, "-1": 5.41, "-2": 6.21}, "formation_energy_with_fermi_level_in_mid_gap_eV": 1.4, "growth_for_these_energies": {"favours_the_defect": "most", "chemical_potentials_from_elements_at_0_K_eV": {"Ba": -5.21}, "in_equilibrium_with": ["O₂ gas at 1000 K and 1 bar", "solid Ba₅Nb₄O₁₅ from the Materials Project", "solid BaGa₂O₄ (structure by analogy)"]}, "opposite_growth": {"chemical_potentials_from_elements_at_0_K_eV": {"Ba": -2.1}, "in_equilibrium_with": ["solid Ba₅Nb₄O₁₅ from the Materials Project", "solid BaGa₄ from the Materials Project", "solid Ba₄GaNbO₈ (structure by analogy)"], "adds_to_formation_energy_eV": 3.11}, "unpaired_electrons": {"+2": 0, "-1": 1, "-2": 0}, "capture_of_a_carrier": {"charge_before": -1, "captures": "electron", "zero_phonon_line_eV": 4.02, "relaxation_energy_eV": 0.94, "mean_phonon_energy_meV": 52, "huang_rhys_factor": 18.1, "classical_barrier_to_nonradiative_capture_eV": 2.53, "emission_peak_if_radiative_eV": 3.08, "emission_width_at_300_K_eV": 0.59}}, "ground_state": {"method": "r²SCAN", "program": "our DFT code", "energy_above_hull_meV_per_atom": 0, "magnetic_order": "none"}, "notes_on_the_results": {"notes": ["Charges from +2 to −2 were calculated, in a supercell of 60 atoms whose images lie 9.9 Å apart. There, at one mean-value k-point, away from Γ, VASP relaxed 27 defect structures with PBEsol, and then, with r²SCAN, the best at each charge that the defect held. A relaxation stops, often at its first step in the second functional, once it is predicted to gain under 4 meV more in the first or 8 meV in the second, and that gain is counted. One that runs out of steps may have up to 50 meV left. The size correction (after Kumagai and Oba) uses a static permittivity of 33.", "Aligned by the mean electrostatic potential, HSE06's valence-band top lies 0.77 eV below r²SCAN's, and its conduction-band bottom 0.34 eV above r²SCAN's, whose gap is 3.70 eV with the supercell's settings. Unless it is said below, a deep level stays put while those edges move, so its depth changes by that edge's shift.", "The level (+1/−1) isn't settled: at a charge of +1, its electron might trap itself in so polar a crystal, and no distortion that would trap it was calculated. Whatever that state's energy, the charges +2 and 0 cross 0.60 eV above the valence-band top and 4.21 eV below the conduction-band bottom. At the level (−1/−2) the hole is localised on a single O (one with 3 Ba, 1 Ga and 1 Nb neighbours). Its energy is taken from the orbital that it empties, in the distorted cell with that orbital filled, since r²SCAN would spread it out, and moves with the valence-band top from r²SCAN to HSE06.", "At a charge of −2, its 12 nearest O (at first 2.85 Å away) move about 0.05 Å outwards. At a charge of +2, one O atom nearby moves 1.6 Å, and then has 1 O at 1.50 Å, while one other O atom moves 1.4 Å, and 4 atoms have between them formed 2 O–O bonds of 1.51 Å. At a charge of −1 the defect has the localised hole. 69% of its orbital is on one O. The O's bond to Nb, of 1.97 Å, lengthens by 0.22 Å, its bond to Ga, of 1.99 Å, lengthens by 0.01 Å, and its 3 bonds to Ba, of 2.80 to 2.86 Å, lengthen by between 0.01 and 0.10 Å.", "At a charge of 0 it or the atoms near it can rearrange, but the best such structure that was found misses being stable by 0.06 eV where it comes nearest: one O atom nearby moves 1.6 Å, and then has 1 O at 1.50 Å.", "At a charge of −1 the defect can capture an electron from the conduction-band bottom, which frees 4.02 eV. The atoms then move, by 2.2 amu^½ Å in mass-weighted distance, and give 0.94 eV to phonons, so the emission peaks at 3.08 eV. Of that relaxation, 0.26 eV is the correction for the cell's size, mostly for the ions' polarisation beyond it. The motion and its forces are only those within the cell. By the forces that set off that motion, the phonons' mean energy is 52 meV, and so the Huang–Rhys factor is 18. That makes the band 0.52 eV wide at half its height in the cold, and 0.59 eV at 300 K. The two states' parabolas cross 2.5 eV up, which is the classical barrier to capture without light. Any error in HSE06's gap passes into these energies. Stiff modes rule the phonons' mean energy, so the Huang–Rhys factor is a lower bound. The electron is taken from its band's edge, though by this method it first traps itself in this crystal, by 0.55 eV, which would lower the zero-phonon line by as much. In our tests in GaN, this method's emission peaks were 0.15 to 0.9 eV too low.", "These further numbers aren't settled. A state at a charge of +1 isn't counted, since this method can't put a further, loosely held hole on the same footing as the trapped first one. If it is counted, then by r²SCAN's own states, at +2, +1, 0 and −2, without the trapped one, (+2/+1) lies 0.35 eV above the valence-band top, and (+1/−2) lies 0.72 eV above the valence-band top.", "There is only a bound on the energy at a charge of +1, so the levels on either side aren't settled. By this method a hole also traps itself in the perfect crystal, by 0.32 eV, so no more than the rest of its depth binds it to the defect.", "These numbers aren't settled, and are only for information. The charges that came out stable are +2, −1 and −2. With the Fermi level at the valence-band top, the formation energy came out at 8.42 eV or less at a charge of +1. A bound isn't a run's energy, but that of the next charge with a weakly bound carrier added. Counted from the valence-band top, the runs put the level (+2/−1) at 0.57 eV.", "O₂ is taken as no richer than at 1000 K and 1 bar, and all else is at 0 K. With the Fermi level less than 1.71 eV below the conduction-band bottom its energy is below zero, so it would form until it had pushed the Fermi level back."]}, "run_times": {"this_property": ["Our DFT code, r²SCAN single point (10 atoms, 4×4×4 k-mesh): 5 s on 4 vCPUs (Intel Xeon).", "Our DFT code, HSE06 single point with band energies (10 atoms, 4×4×4 k-mesh, bands at 1 k-point): 11 s on 16 vCPUs (AMD EPYC).", "Our DFT code, r²SCAN single point with band energies (10 atoms, 5×5×5 k-mesh, bands at 4 k-points): 5 s on 4 vCPUs (Intel Xeon).", "Our DFT code, r²SCAN DFPT Γ-point phonons, permittivity and Born charges with their ground state (10 atoms, 4×4×4 k-mesh, further k-points of its own for the field's response): 54 s on 4 vCPUs (Intel Xeon).", "pydefect, finite-size charge corrections, 28 runs: 2 to 3 s each on 4 vCPUs, summing to 65 s.", "Its runs, timed or not, include those on the perfect crystal, and any on an element, but not those behind its hull of competing phases."]}}